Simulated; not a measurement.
{"film": "amorphous In–Ga–Zn oxide (In:Ga:Zn = 3:1:2)", "defect": "one added F", "series": "Added F atoms in amorphous In–Ga–Zn oxide (In:Ga:Zn = 3:1:2), from site to site", "method": "Plane-wave PAW DFT in our DFT code, at the one k-point (¼, ¼, ¼) and at the film's own fixed lattice. r²SCAN found the structures, with the middle of a smooth cutoff at 330 eV in the searches and then at 540 eV. HSE06, DD-PBE0 and HISS are single points at those structures, at 510 eV. DD-PBE0 has 1/ε∞ = 0.26 of exact exchange, by the film's calculated ε∞, and HISS is a double range-separated hybrid. An even number of electrons was relaxed without spin, and then tested for a lower magnetic state in r²SCAN, but not in the hybrids. \"HSE06, relaxed\" is no single point, but has each structure converged again in HSE06. At each charge DFT relaxed starting structures about the site. Where a first round of those gave a form of the wanted sort, with an even number of electrons, a learned potential proposed more. The lowest form of that sort was taken, which needn't be the lowest in the cell. Where hops were searched, it then settled, step by step, into any lower minimum that it reaches with its charge kept, either over less than 0.2 eV or, if that minimum is no hop away, by a way no higher than its lowest hop. The film wasn't annealed about it. Only the ion F⁻ was searched, between the film's atoms or in the place of an O that it pushes out. The first starts lay within about 3.5 Å of the chosen O, and were followed wherever they relaxed to. A formation energy has the Fermi level at the same method's conduction edge, counts F from ½F₂ at rest, and has Kumagai and Oba's correction for a charge's images. The edges are from a 2×2×2 mesh through Γ. Electrons that spread over more than a quarter of the atoms are the band's, and give no value. Atoms' charges and spins, lengths and harmonic wavenumbers are r²SCAN's, the last with all but the defect's own atoms held. A free energy adds the ideal gases, those atoms' modes and an O₂'s spin states, less the chosen O's three modes for each O of the film that those atoms include or replace, and no other change in the film's vibrations or edges. To see whether the glass itself had relaxed, each of r²SCAN's forms was undone and relaxed, which can miss a gain. A form one hop away wasn't, and may include one. It's the end of a hop that was recorded, and others may end lower. In, Ga and Zn count as bonded to O, F or N within 2.65, 2.35 and 2.5 Å, and to Cl within 0.35 more. Two anions are bonded within 2.1 Å, or 2.3 with Cl. A metal's count of O leaves out an added O₂. Its bond to O is broken or made if it passes that length by 0.15 Å on both sides. Coordinates are in Å from the middle of the defect's anions, or from the O that has most of a lone hole, as are a form's distances to the chosen site and to other forms. The film's change leaves out any atom that is added or taken out, with its bonds.", "film's_making": "The film is modelled by 7 cubic, periodic and stoichiometric cells of 168 atoms, with no surface and no hydrogen of their own. A learned potential cooled each from a melt, at 10 K/ps from 1,900 to 700 K, at no pressure. 1 more of this film's cells was dropped for beginning to crystallise. r²SCAN relaxed the cells to zero pressure, though a cube keeps a shear stress of about 1 GPa, and aged them: it put a vacancy (neutral, and +2) or a proton at each O, or a hydride beside each metal atom, relaxed, undid that and relaxed again, and kept any form that was over 0.04 eV lower with no O–O or metal–metal bond. A wider search can still find lower ones. A sputtered or ALD film isn't made so, and its structure may differ.", "known_errors": "At 30 sites of ten such defects in three compositions, r²SCAN's search was repeated with up to twice the starts and other random shakes. Of their 55 forms, 51 kept their energy within 0.05 eV. The other four differed by 0.3 to 0.5 eV (20 to 35% of r²SCAN's mean gap), two each way, so a search can miss a lower form. In cells four times as large, relaxed again in r²SCAN at the lower cutoff and with no new search, 55 formation energies moved by 0.13 eV, and 39 levels by 0.12 (root mean squares; both about 9% of that gap). Those of charged added O, of two holes and of two trapped electrons moved by up to 0.5. At the same structures, 16 r²SCAN levels differed in VASP by 0.04 eV, and 47 formation energies by 0.08 (root mean squares; 3 and 6% of that gap).", "lab_check": "No energy or level of this defect in an amorphous film was compared with a measurement, so those and their trends with composition are unchecked. In crystals, the enthalpies of making ZnF₂ and GaF₃ from their metals' oxides and F₂, with O₂ given off, were compared with measured ones, at 298 K and with r²SCAN's harmonic modes. HSE06's were 2.5% off (0.05 eV for each F; a root mean square), within our bar of 0.2 eV, r²SCAN's and DD-PBE0's 3%, and HISS's 6%. HSE06's gap of amorphous InGaZnO₄ is 21% under measured ones, and DD-PBE0's and HISS's are 8 to 9% over.", "cell": {"atoms": "In36 Ga12 Zn24 O96", "side_Å": 12.93, "film's_density_g/cm³": 6.19}, "site": "cell 4, site 139, an O that was chosen at random, apart from its cell's others", "cell's_gap_eV": {"r²SCAN": 1.07, "HSE06": 2.15, "DD-PBE0": 2.94, "HISS": 3.04, "HSE06, relaxed": 2.22}, "calculated_static_permittivity_in_the_correction": 13.9, "charges": [{"charge": "−1", "starting_structures": "45", "it_is": "a fluoride ion", "its_anions": [{"atom": "F", "its_metals_(and_how_many_O_each_has)": "In at 2.27 Å (4 O), In at 2.28 Å (5 O), In at 2.44 Å (6 O)", "Bader_charge_e": -0.81}], "from_the_chosen_site_Å": 4.97, "film's_change": {"furthest_move": "Zn by 0.95 Å", "move_over_0.5_Å": "2 Zn, 2 In and 3 O", "bonds_broken": "3 In–O and 2 Zn–O", "bonds_made": "3 In–O and 3 Zn–O"}, "atoms_within_3.5_Å_xyz": "F 0.00 0.00 0.00; In 0.03 -2.24 0.38; In 1.19 0.14 -1.95; In -1.44 1.92 -0.45; O 0.15 -1.95 -1.72; O 0.22 2.07 -1.73; O -0.93 -1.58 2.02; O 2.71 0.28 -0.49; O -2.85 0.83 0.54; O 0.56 2.87 0.88; O -2.31 0.34 -2.03; Zn 2.83 -0.64 1.29; Zn 1.48 1.95 2.30; O 2.08 -2.40 1.12; In -2.46 0.12 2.36", "its_own_atoms'_wavenumbers_cm⁻¹": [309, 269, 184], "formation_energy_eV": {"r²SCAN": -2.93, "HSE06": -2.8, "DD-PBE0": -3.17, "HISS": -3.4, "HSE06, relaxed": -2.86}, "of_which_the_images'_correction_in_r²SCAN_eV": 0.05, "to_add_for_a_free_energy_eV": {"against": "1 bar of F₂"}}], "notes": ["At charge −1, this is the form into which it settled while its hops were searched, 0.06 eV under the first search's lowest in r²SCAN.", "At charge −1, the film doesn't go back once the defect is undone, but in r²SCAN stays 0.11 eV over where it began."], "note_on_the_runs": "A run of rough relaxations has up to four, with the time of all and the steps of the longest.", "run_times": ["rough r²SCAN relaxations of a search, in our DFT code, 14 runs (168 to 169 atoms): 70 to 1,283 s each on 4 vCPUs (AMD EPYC, AMD EPYC 9755, Intel Xeon).", "relaxations with a learned potential, and not DFT (169 atoms): 6 s on one shared H100.", "r²SCAN relaxation and single point, in our DFT code, 5 runs (168 to 169 atoms): 181 to 282 s each on 8 vCPUs (AMD EPYC, AMD EPYC 9755).", "single points in HSE06, DD-PBE0, HISS, with the search for lower states, in our DFT code, 2 runs (169 atoms): 40 to 57 s each on one H100.", "HSE06 relaxation and single point, in our DFT code, 2 runs (169 atoms): 24 to 29 s each on one H100.", "r²SCAN force constants by finite differences, in our DFT code, 3 runs (168 to 169 atoms): 243 to 620 s each on 8 vCPUs (AMD EPYC, AMD EPYC 9755, Intel Xeon).", "the molecule F₂ in each method, with its modes, in our DFT code (2 atoms): 148 s on 8 vCPUs (AMD EPYC).", "rough r²SCAN relaxations of a search, in our DFT code (168 atoms): 65 s on 8 vCPUs (AMD EPYC).", "single points in HSE06, DD-PBE0, HISS, with the search for lower states, in our DFT code (168 atoms): 54 s on one H200.", "HSE06 relaxation and single point, in our DFT code (168 atoms): 21 s on one H200.", "single points in r²SCAN, HSE06, DD-PBE0, HISS, with the search for lower states, in our DFT code (168 atoms): 129 s on one H200.", "single points in HSE06, with the search for lower states, in our DFT code (168 atoms): 40 s on one H200."]}